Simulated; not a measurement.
{"material": "amorphous SiO₂/largely crystalline HfO₂ with an oxide layer of 75% Mg and 25% Sr", "family": "dipole layers between amorphous silica and largely crystalline hafnia", "design": {"dopant": "Sr", "codopant": "Mg", "share": 75}, "added_cations_1e14_per_cm2": {"Mg": 5.44, "Sr": 1.81}, "method": "Learned potentials made this structure. NEP89 quenched the two films, and PET-MAD relaxed them, and then, with every mass set to 25 u, melted the middle of the stack at 5000 K, held it at 3200 K for 4.5 ps, cooled it to 1400 K in 9 ps and then to 100 K, and relaxed it. r²SCAN at 500 eV (PAW, Γ point, dipole correction) then relaxed it for up to 12 steps, towards 0.12 eV/Å. Atoms tagged 0 stayed where the potentials put them, and those tagged 2 moved as one body. The undoped stacks' and crystalline oxides' values were calculated beforehand in the DFT code, with the same PAW files. A threshold shift is the vacuum step of a blank, which is the same stack with a layer of HfO₂, less this stack's.", "check_against_measurements": "This method missed its check: for six elements, differences between mean shifts were 0.32 V off, where 0.25 was allowed and predicting no change gives 0.44. That supports a large change's direction, and not its size. The other quantities are unchecked. Measured with Sr alone, in other stacks: the most negative of five caps of unknown dose (Kirsch et al., Applied Physics Letters, 2008), whose shifts were 0.25 to 0.6 V in size (Sivasubramani et al., VLSI Symposium 2007).", "limits": "There is no silicon channel, gate metal or fixed charge, and the layer was put at the interface by hand. The potentials have no explicit long-range electrostatics. PET-MAD's energies favour large dipoles more than r²SCAN's do, so it probably exaggerates differences between layers. The slab's free faces can set its gap. The melt's height is fixed by an assumed volume for each oxide, which the added thickness mostly repeats.", "note": "This is one small glass. Its step scatters from glass to glass by 0.6 to 1.2 V, depending on the layer, so only the mean of many is a prediction. A state's shares are as the DFT code divides it among the atoms, and another division would give other shares.", "zero_of_the_shifts": "The blank only adds HfO₂ to HfO₂, which should shift nothing, yet its vacuum step lies 0.26 ± 0.05 V from that of the stack with no layer, for an unknown cause. So the zero of these shifts is unsure by about that much, and those from the blank were mostly more negative than the measured ones.", "threshold_shift_of_all_cells_V": {"mean": -0.595, "standard_error": 0.08, "cells": 128, "mean_from_the_stack_with_no_layer": -0.33}, "r2SCAN": {"vacuum_step_hafnia_less_silica_eV": -0.342, "slab_gap_eV": 4.016, "highest_filled_state_shares": {"O": 0.96, "Si": 0.0, "Hf": 0.03, "Mg": 0.01, "Sr": 0.0}, "lowest_empty_state_shares": {"O": 0.67, "Si": 0.18, "Hf": 0.03, "Mg": 0.05, "Sr": 0.07}, "threshold_shift_V": -1.229, "largest_force_left_eV_per_angstrom": 0.064, "dopants": {"Mg": {"effective_coordination_number": 3.87, "oxygen_bond_angstrom": 1.997, "share_of_its_oxygens_on_Si": 0.65, "share_of_its_oxygens_on_Hf": 0.45}, "Sr": {"effective_coordination_number": 5.02, "oxygen_bond_angstrom": 2.556, "share_of_its_oxygens_on_Si": 0.91, "share_of_its_oxygens_on_Hf": 0.09}}, "Si_O_Si_bridges": 41, "oxygens_on_one_Si": 14, "O_O_bonds": 0}, "structure_from_the_learned_potentials": {"cell_angstrom": [10.5, 10.5, 28.0], "elements": "O Si Si O O Si Si O O Si O O O O O O Si Si O O O O O Si O O O O O Si O O Si Si Si O O O O O Si O Si O O Si O Si O O O O O O Si Si Si O Si O Si O O O O O Si Si Si O O O O O O O Hf O O Hf Hf O Hf O Hf O O Hf O O O Hf O O Hf O Hf O O Hf O O O O Hf O O O Hf Hf O O O Hf O Hf O Hf O O O Hf O Hf O Hf O O O Hf O O Hf O O Hf O Hf O O O Hf O O O Mg Mg O O O O O Mg Sr O Mg O Mg Sr Mg", "tags": "0111011010010010000011001111000001011000110100110100011000110100110110001221211212112121121222211112112222122112222121112112211212111221221121221111111111111111", "positions_angstrom": [[3.617, 1.126, 7.219], [0.413, 0.896, 11.686], [6.755, 1.766, 10.843], [7.621, 0.889, 9.775], [2.63, 7.328, 5.392], [7.475, 8.008, 11.479], [1.512, 3.737, 12.7], [6.095, 4.151, 5.629], [7.195, 9.535, 11.97], [1.507, 3.139, 6.015], [9.418, 0.23, 5.846], [1.047, 7.959, 9.477], [2.141, 4.634, 5.776], [0.182, 6.115, 5.838], [6.052, 2.954, 10.009], [10.441, 2.784, 5.682], [6.279, 2.517, 5.819], [1.749, 6.162, 6.168], [7.219, 9.412, 6.697], [8.988, 1.961, 7.769], [4.773, 9.528, 13.279], [0.774, 2.512, 11.982], [2.459, 2.173, 5.118], [8.832, 9.543, 6.798], [5.25, 4.075, 14.247], [3.724, 8.894, 10.056], [7.859, 7.186, 12.818], [1.558, 7.298, 12.485], [9.32, 8.074, 6.402], [2.61, 7.685, 8.488], [4.846, 8.746, 6.159], [6.202, 2.205, 7.418], [6.778, 5.261, 6.619], [8.414, 7.413, 14.366], [9.443, 6.507, 6.774], [10.214, 1.188, 10.13], [7.6, 2.363, 12.041], [1.699, 2.822, 7.61], [9.465, 6.393, 8.405], [7.808, 2.2, 5.367], [0.912, 5.976, 12.054], [6.008, 7.412, 10.936], [3.26, 8.761, 5.935], [8.772, 7.971, 10.426], [5.09, 1.649, 5.102], [9.194, 1.832, 6.144], [2.725, 1.723, 9.687], [5.989, 10.366, 12.722], [9.324, 9.931, 8.297], [10.36, 5.956, 10.781], [3.969, 6.852, 8.801], [2.619, 8.9, 7.413], [6.53, 4.688, 8.119], [1.748, 0.051, 11.769], [3.748, 3.93, 14.856], [3.077, 2.262, 8.246], [6.088, 8.315, 7.065], [6.265, 6.781, 6.575], [10.096, 7.23, 9.731], [1.965, 4.753, 11.487], [3.602, 1.123, 5.588], [2.667, 3.446, 13.725], [8.343, 5.433, 6.275], [1.749, 6.509, 7.775], [9.939, 0.363, 12.816], [8.328, 3.161, 14.703], [5.746, 3.326, 8.496], [9.04, 0.845, 9.035], [4.916, 7.853, 9.782], [5.972, 8.356, 8.698], [3.092, 10.142, 5.085], [4.138, 3.494, 8.346], [4.248, 9.992, 18.549], [0.261, 7.867, 20.892], [0.31, 9.618, 22.846], [8.584, 7.892, 17.424], [1.676, 9.616, 21.371], [6.557, 0.829, 13.925], [6.944, 1.175, 17.2], [6.925, 2.609, 21.39], [10.298, 7.944, 18.705], [5.513, 0.864, 20.901], [8.259, 2.652, 16.681], [6.795, 2.632, 19.349], [9.516, 4.36, 22.482], [1.143, 7.803, 17.207], [8.368, 9.614, 22.912], [0.028, 4.4, 18.677], [3.658, 2.728, 15.917], [8.036, 4.359, 21.103], [3.75, 4.723, 18.203], [6.924, 6.11, 21.389], [3.111, 9.614, 22.906], [8.37, 6.114, 22.912], [1.675, 2.615, 21.369], [6.801, 9.594, 19.254], [5.538, 8.123, 18.403], [4.381, 2.349, 18.686], [9.278, 4.596, 16.85], [6.928, 9.611, 21.385], [1.298, 9.534, 19.263], [2.997, 9.495, 15.679], [5.554, 2.61, 22.862], [5.509, 4.359, 20.903], [1.674, 6.116, 21.371], [2.791, 7.866, 21.087], [9.363, 6.069, 18.949], [8.039, 7.861, 21.098], [9.515, 7.862, 22.481], [5.576, 4.183, 18.806], [6.626, 6.019, 19.229], [5.51, 7.855, 20.903], [8.369, 2.609, 22.915], [9.517, 0.863, 22.48], [5.555, 6.108, 22.862], [2.595, 9.413, 17.572], [0.259, 4.365, 20.89], [5.763, 0.841, 18.79], [9.048, 0.884, 15.879], [9.496, 9.944, 18.278], [0.312, 2.615, 22.847], [2.744, 2.774, 17.671], [9.554, 2.499, 18.305], [4.258, 4.363, 22.484], [5.554, 9.612, 22.853], [2.504, 6.071, 17.364], [1.406, 6.032, 19.152], [2.793, 0.864, 21.085], [1.404, 2.739, 19.294], [4.258, 7.862, 22.484], [3.52, 5.411, 15.55], [7.668, 6.147, 15.184], [0.242, 0.908, 18.803], [2.789, 4.368, 21.088], [0.311, 6.114, 22.848], [8.011, 9.819, 16.725], [0.264, 0.869, 20.89], [4.259, 0.862, 22.482], [6.008, 9.306, 16.741], [3.621, 7.612, 18.041], [8.041, 0.862, 21.095], [7.86, 6.02, 17.458], [3.112, 2.615, 22.898], [3.112, 6.117, 22.903], [6.673, 4.165, 17.063], [4.848, 9.714, 15.19], [5.766, 5.531, 15.521], [1.777, 0.92, 17.473], [0.363, 4.814, 13.235], [1.388, 4.301, 17.143], [5.476, 0.844, 11.429], [9.946, 6.976, 14.494], [9.433, 4.979, 14.805], [1.202, 9.066, 13.894], [8.135, 8.923, 14.891], [3.368, 0.175, 10.753], [5.952, 6.754, 17.005], [8.592, 1.101, 13.938], [0.568, 3.617, 9.696], [6.652, 2.895, 13.66]]}, "structure_after_r2SCAN": {"cell_angstrom": [10.5, 10.5, 28.0], "elements": "O Si Si O O Si Si O O Si O O O O O O Si Si O O O O O Si O O O O O Si O O Si Si Si O O O O O Si O Si O O Si O Si O O O O O O Si Si Si O Si O Si O O O O O Si Si Si O O O O O O O Hf O O Hf Hf O Hf O Hf O O Hf O O O Hf O O Hf O Hf O O Hf O O O O Hf O O O Hf Hf O O O Hf O Hf O Hf O O O Hf O Hf O Hf O O O Hf O O Hf O O Hf O Hf O O O Hf O O O Mg Mg O O O O O Mg Sr O Mg O Mg Sr Mg", "tags": "0111011010010010000011001111000001011000110100110100011000110100110110001221211212112121121222211112112222122112222121112112211212111221221121221111111111111111", "positions_angstrom": [[3.617, 1.126, 7.219], [0.379, 0.776, 11.621], [6.74, 1.717, 10.79], [7.558, 0.844, 9.685], [2.63, 7.328, 5.392], [7.458, 7.913, 11.41], [1.545, 3.568, 12.578], [6.095, 4.151, 5.629], [7.204, 9.445, 11.872], [1.507, 3.139, 6.015], [9.418, 0.23, 5.846], [1.057, 7.935, 9.483], [2.141, 4.634, 5.776], [0.182, 6.115, 5.838], [6.041, 2.935, 10.001], [10.441, 2.784, 5.682], [6.279, 2.517, 5.819], [1.749, 6.162, 6.168], [7.219, 9.412, 6.697], [8.988, 1.961, 7.769], [4.79, 9.42, 13.152], [0.698, 2.387, 11.927], [2.459, 2.173, 5.118], [8.832, 9.543, 6.798], [5.261, 3.875, 14.098], [3.715, 8.887, 10.019], [7.812, 7.03, 12.708], [1.722, 7.117, 12.451], [9.32, 8.074, 6.402], [2.61, 7.685, 8.488], [4.846, 8.746, 6.159], [6.202, 2.205, 7.418], [6.778, 5.261, 6.619], [8.393, 7.206, 14.242], [9.443, 6.507, 6.774], [10.172, 1.138, 10.096], [7.653, 2.298, 11.937], [1.699, 2.822, 7.61], [9.465, 6.393, 8.405], [7.808, 2.2, 5.367], [0.985, 5.843, 12.016], [5.986, 7.328, 10.888], [3.26, 8.761, 5.935], [8.784, 7.917, 10.4], [5.09, 1.649, 5.102], [9.194, 1.832, 6.144], [2.73, 1.708, 9.68], [6.016, 10.27, 12.645], [9.324, 9.931, 8.297], [10.386, 5.909, 10.777], [3.969, 6.852, 8.801], [2.619, 8.9, 7.413], [6.53, 4.688, 8.119], [1.721, -0.054, 11.681], [3.763, 3.682, 14.686], [3.077, 2.262, 8.246], [6.088, 8.315, 7.065], [6.265, 6.781, 6.575], [10.117, 7.19, 9.737], [1.954, 4.592, 11.356], [3.602, 1.123, 5.588], [2.747, 3.181, 13.504], [8.343, 5.433, 6.275], [1.749, 6.509, 7.775], [9.906, 0.178, 12.718], [8.372, 2.95, 14.612], [5.746, 3.326, 8.496], [9.001, 0.827, 9.014], [4.906, 7.838, 9.767], [5.972, 8.356, 8.698], [3.092, 10.142, 5.085], [4.138, 3.494, 8.346], [4.166, 9.718, 18.366], [0.182, 7.606, 20.69], [0.23, 9.357, 22.645], [8.525, 7.647, 17.255], [1.596, 9.356, 21.17], [6.62, 0.715, 13.822], [6.861, 0.932, 17.01], [6.845, 2.349, 21.189], [10.222, 7.697, 18.529], [5.434, 0.604, 20.7], [8.191, 2.423, 16.584], [6.716, 2.376, 19.138], [9.437, 4.1, 22.281], [1.06, 7.541, 17.024], [8.289, 9.353, 22.71], [-0.031, 4.162, 18.507], [3.644, 2.475, 15.734], [7.956, 4.099, 20.902], [3.661, 4.456, 18.009], [6.845, 5.85, 21.188], [3.032, 9.354, 22.705], [8.291, 5.853, 22.71], [1.596, 2.355, 21.168], [6.732, 9.345, 19.044], [5.446, 7.857, 18.243], [4.3, 2.092, 18.482], [9.223, 4.369, 16.733], [6.848, 9.351, 21.184], [1.223, 9.285, 19.065], [2.903, 9.209, 15.498], [5.475, 2.349, 22.661], [5.429, 4.099, 20.702], [1.595, 5.856, 21.17], [2.711, 7.606, 20.886], [9.292, 5.831, 18.808], [7.96, 7.601, 20.897], [9.435, 7.602, 22.28], [5.487, 3.921, 18.612], [6.535, 5.768, 19.044], [5.431, 7.595, 20.702], [8.29, 2.349, 22.714], [9.437, 0.602, 22.279], [5.476, 5.848, 22.661], [2.512, 9.142, 17.393], [0.18, 4.104, 20.689], [5.665, 0.582, 18.593], [9.043, 0.657, 15.82], [9.411, 9.686, 18.156], [0.232, 2.355, 22.646], [2.668, 2.52, 17.462], [9.478, 2.264, 18.182], [4.178, 4.103, 22.282], [5.474, 9.352, 22.651], [2.432, 5.808, 17.166], [1.348, 5.759, 18.954], [2.713, 0.603, 20.884], [1.345, 2.48, 19.09], [4.178, 7.602, 22.282], [3.463, 5.152, 15.365], [7.662, 5.931, 15.044], [0.173, 0.659, 18.602], [2.709, 4.108, 20.886], [0.231, 5.853, 22.647], [7.934, 9.588, 16.607], [0.184, 0.609, 20.688], [4.18, 0.602, 22.281], [5.933, 9.057, 16.57], [3.542, 7.346, 17.845], [7.962, 0.602, 20.894], [7.798, 5.786, 17.318], [3.033, 2.354, 22.697], [3.032, 5.856, 22.702], [6.608, 3.939, 16.883], [4.752, 9.424, 15.058], [5.723, 5.35, 15.334], [1.706, 0.661, 17.267], [0.466, 4.669, 13.193], [1.31, 4.04, 16.93], [5.484, 0.784, 11.383], [9.93, 6.773, 14.303], [9.449, 4.766, 14.709], [1.099, 8.89, 13.784], [8.115, 8.711, 14.771], [3.373, 0.157, 10.742], [5.884, 6.523, 16.83], [8.634, 0.949, 13.89], [0.437, 3.563, 9.646], [6.706, 2.748, 13.569]]}, "run_times": ["melt and quench of 2 cells with the learned potential PET-MAD, 64 runs (160 atoms): 2,382 to 5,599 s each on 4 vCPUs (AMD EPYC, Intel Xeon).", "r²SCAN relaxation, 128 runs (160 atoms): 110 to 929 s each on 16 vCPUs (AMD EPYC, Intel Xeon).", "HSE06 single point, 4 runs (160 atoms): 426 to 671 s each on 16 vCPUs (AMD EPYC)."]}